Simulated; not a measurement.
{"formula": "SrSnF6", "space_group": "P312", "property": "spin–orbit splittings at the band edges", "method": {"name": "r²SCAN with spin–orbit coupling", "program": "dft", "known_error": "In our tests on 11 semiconductors with no atom heavier than tellurium, r²SCAN's split-off energies were typically 5% under the measured ones (in Carrier and Wei, arXiv:cond-mat/0403409), while its gaps are usually too narrow, and its spin splittings have had only one test against measurement (Sakano et al., arXiv:1205.3005)."}, "notes": ["The bands, and so the gap, were made self-consistent with spin–orbit coupling, with no atom moved.", "Coordinates of k are in the reciprocal axes of the conventional cell.", "The remaining notes are on the crystal's structure and ground state.", "The gap of a halide in r²SCAN is typically 25 to 35% too narrow, by our tests."], "caution": "The crystal's structure or ground state is in some doubt; see the notes after the results.", "structure": {"cell": {"a": 5.448, "c": 5.323}, "sites": [["Sr", "1a", 0, 0, 0], ["Sn", "1d", "1/3", "2/3", 0.5], ["F", "6l", 0.0453, 0.3707, 0.2809]], "relaxed_in": "r²SCAN", "starting_structure": "a calculated one from the Alexandria database"}, "values": {"r²SCAN_gap_without_the_coupling_eV": 6.6, "r²SCAN_gap_with_the_coupling_eV": 6.59, "valence_top_at": "near k = (0.04, −0.02, 0.23)", "conduction_bottom_at": "Γ", "valence_spin_splitting_meV": 26, "conduction_spin_splitting_meV": 0, "conduction_spin_splitting_coefficient_α_eV_Å": "under 0.05"}, "ground_state": {"method": "r²SCAN", "program": "dft", "energy_above_hull_meV_per_atom": 20, "magnetic_order": "none"}, "notes_on_the_results": {"notes": ["Without the coupling, neither edge is a threefold level that lies clear of the other bands, so no split-off energy is given.", "Spins at the valence edge: the band's two branches lie 26 meV apart, with their spins along [0 0 1]. The edge is a valley away from the k-points at which time reversal makes them meet, so it has no linear coefficient. Of such points the band comes nearest to the edge at Γ, 12 meV lower, near which its branches part by 2αk, with α of 0.08 eV Å along [0 0 1] and next to nothing across it.", "Spins at the conduction edge: the band's two branches lie within 1 meV of each other. Near Γ they have no splitting that is linear in k, or one with a coefficient under 0.05 eV Å.", "The remaining notes are on the crystal's structure and ground state.", "The crystal lies 20 meV per atom above another structure of this formula, one from our own calculations in space group P4_2/m."]}, "run_times": {"this_property": ["r²SCAN+SOC single point with band energies (8 atoms, 81 k-points, with a search for the band edges over many further k-points): 16 s on 16 vCPUs (AMD EPYC)."]}}